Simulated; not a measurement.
{"formula": "CaBi2NpO8", "space_group": "Cmmm", "property": "plasma frequency and Fermi velocity", "method": {"name": "r²SCAN", "program": "The DFT code and BoltzTraP2 26.3.1", "known_error": "In our tests on 28 metals, its plasma frequencies missed the measured ones by 13% in the median and were mostly too high, most of all in the magnets Fe and FeSn, at 1.7 and 2.6 times the measured."}, "notes": ["BoltzTraP2 interpolated the bands from 490 irreducible k-points. The sums over the Fermi surface are at 300 K, without spin–orbit coupling. The plasma frequency is Drude's, unscreened. All electrons are taken to have one mean free path λ, which isn't calculated. Correlations that make electrons heavier are left out.", "In reality an actinide's 5f bands are much changed by spin–orbit coupling and by correlation, which are left out, so these figures are only a rough guide wherever those bands reach the Fermi level.", "These are the figures of the magnetic order that is given, and can change much with that order.", "The remaining notes are on the crystal's structure and ground state.", "A partly filled 5f shell has several states in r²SCAN, and a calculation can end in one that is up to 0.1 eV per atom above the lowest, with another gap and another ranking of the magnetic orders.", "The ground state's moments on neptunium are the spins alone, without the orbital moments that spin–orbit coupling brings. The real moments on neptunium, and their order, may be quite different, or they may vanish.", "r²SCAN can give a metal moments that are too large, or that the real one lacks, and can choose the wrong order."], "caution": "Some of these results are doubtful; see the notes after them.", "values": {"plasma_frequency_eV": 1.34, "rms_fermi_velocity_1e5_m_per_s": 2.63, "resistivity_times_mean_free_path_1e-16_ohm_m2": 86.0, "lowest_plasma_frequency_eV": 0.7, "highest_plasma_frequency_eV": 2.04, "resistivity_times_mean_free_path_along_best_axis_1e-16_ohm_m2": 42.6, "resistivity_times_mean_free_path_along_worst_axis_1e-16_ohm_m2": 201, "spin_polarisation_of_current_percent": -35}, "structure": {"cell": {"a": 7.169, "b": 7.251, "c": 6.952}, "sites": [["Ca", "2a", 0, 0, 0], ["Bi", "4l", 0, 0.5, 0.2472], ["Np", "2d", 0, 0, 0.5], ["O", "4i", 0, 0.317, 0], ["O", "4j", 0, 0.3013, 0.5], ["O", "8o", 0.1867, 0, 0.2818]], "relaxed_in": "r²SCAN", "starting_structure": "a calculated one from the Alexandria database"}, "ground_state": {"method": "r²SCAN", "program": "dft", "energy_above_hull_meV_per_atom": 70, "magnetic_order": "ferromagnetic", "kind_of_order_is_decided_in_this_method": false}, "notes_on_the_results": {"notes": ["The plasma frequency is 2.04 eV along c, 0.83 along b and 0.70 along a, with a root mean square of 1.34.", "The resistivity times λ is 42.6 × 10⁻¹⁶ Ω m² along c, 156 along b and 201 along a, with a harmonic mean of 86.0.", "The mean plasma frequency is 0.76 eV for the majority spin and 1.10 eV for the minority spin, which add in squares. In these sums the two spins have 0.10 and 0.05 states per eV and atom, with root-mean-square velocities of 1.85 and 3.70 × 10⁵ m/s. With one relaxation time, the current's spin polarisation is 35%, in favour of the minority spin.", "In this method it has few carriers, whose number rests on a slight overlap of the bands, so these figures are only rough.", "The remaining notes are on the crystal's structure and ground state.", "The magnetic order is undecided, since the lowest states are too close to rank with confidence.", "r²SCAN puts the filled 5f levels of neptunium too high and the empty ones too low, which can close a gap, and then makes its magnetic order unreliable. Such salts are usually insulators, so the real crystal may well have a gap."]}, "run_times": {"this_property": ["r²SCAN single point with band energies, 5 runs (12 atoms, 500 k-points, spin-polarised): from 24 s to 76 s (both of those: bands at 320 k-points) on 16 vCPUs, summing to 3.2 min.", "BoltzTraP2, band interpolation and Boltzmann transport, 3 runs (12 atoms, 4 bands): from 2 s (80 irreducible k-points) to 3 s (490 irreducible k-points) on 4 vCPUs, summing to 8 s.", "Together these used 53 vCPU-minutes."]}}